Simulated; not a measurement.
{"subject": "A step of wet etching: the Si–Ge bond of SiH(OH)₂–GeH₃, attacked in water by H₂O₂ with NH₃, as an oxidant, with 3 further water molecules", "context": "The cluster is a free molecule that stands for one site of SiGe, with no lattice to hold it. The etchant is met in the SC-1 clean. Clusters and etchants are crossed systematically, so this needn't be a workable etch, and one step's rate isn't a film's etch rate.", "cluster_smiles": "O[SiH:1](O)[GeH3:2]", "etchant_smiles": "[OH:3][OH:4].N", "numbered_atoms": "1 is the centre, 2 leaves it, and 3 or an atom like it attacks, and parts from 4. Protons on N, O, S and halogens are free to move, so the names are of the starting forms.", "total_charge": 0, "method": {"search": "A learned potential (OrbMol-v2), with a correction for the solvent that we fitted to DFT, searched at random for the complexes, intermediates and saddles, with protons passing directly or by way of the other molecules. It kept only paths on which the named etchant breaks the named bond, though a water may bind the centre too, and which leave the cluster's other bonds whole. So an attack by another of the molecules, on another bond or on a capping group may be faster. Most of that search ran on a quicker network that we taught to copy the potential, which then refined the lowest. All structures are closed shells, so no path by way of radicals, or of the solid's own electrons and holes, was searched.", "structures_and_vibrations": "B3LYP-D4 in PySCF, in a C-PCM continuum of water with SMD's radii (but at least 2 Å for metals), then converged the lowest candidates, followed each saddle downhill to both its ends by relaxations in short steps, and gave the vibrations, by differences of its forces. Its basis is def2-SVP on H to F, and def2-TZVP on heavier atoms without the main groups' f functions, with diffuse functions on N, chalcogens and halogens. Every structure, vibration and energy here is from DFT or beyond. ", "energies": "Final energies are single points by PySCF, in the def2-TZVPD basis with density fitting, in SMD's continuum of water at 25 °C, with SMD18's radii for Br and I and at least 2 Å for each metal. Elements past Kr have def2's scalar-relativistic core potentials, and there is no other relativity, no spin–orbit coupling and no counterpoise correction. The second continuum is C-PCM, with 1.2 times the van der Waals radii (1.32 Å for H, and at least 2.4 Å for metals) and no surface tensions. The values in a vacuum are on the same structures. There most ions with two or more negative charges don't bind their last electrons, which only the basis holds in. CCSD(T) is a composite estimate of its basis limit in a vacuum, with ωB97M-V's solvation energy added: Hartree–Fock in quadruple zeta, MP2's correlation extrapolated from triple and quadruple zeta (both by PySCF), and Psi4's DLPNO-CCSD(T) less its local MP2 in triple zeta, with its normal cut-offs, but for a tight one on pairs and looser ones on triples. The bases are jun-cc-pV(n+d)Z for H, B to F and Al to Cl, cc-pwCVnZ for the d block, and aug-cc-pwCVnZ less its highest diffuse shell for the heavier p block, with core potentials from Cu on. The d block's outer cores and the heavier p block's d shells are correlated, and other cores are frozen. On 14 small reactions of ours, the local approximation was 0.014 eV (0.6% of their mean size) from canonical CCSD(T) on average, and at most 0.04 eV (3%), and bound every complex a little too weakly.", "charges_and_bond_orders": "Charges, Wiberg's bond orders (both in intrinsic atomic orbitals) and frontier levels are ωB97M-V's in SMD. Atoms are numbered by their lines in that point's own structure, and angles are in degrees.", "free_energies": "A free energy adds to each method's energy the zero-point and thermal terms of a rigid rotor and harmonic oscillator, with Grimme's free-rotor entropy for soft modes, at 1 mol/L. Each state is the lowest arrangement that was found for it, with no symmetry number or entropy of conformers, so values are for one bond. Changes of conformer and of hydrogen bonds, the moves of protons away from an intermediate's centre or within the reactants' and products' complexes, and a metal's uptake of water are all taken to be fast.", "barriers_and_rates": "The barrier is the largest rise in free energy along the path, from the separate reactants, their complex, or any intermediate that is reached before that rise's top. B3LYP-D4, with estimated thermal terms, judges which minima off the path are so reached. But where such a minimum seemed deep enough to raise the barrier, and its way in lay within about 30 kJ/mol of that top, ωB97M-V at 25 °C settles it for all methods. Every method's barrier is along the path that is lowest by ωB97M-V, which needn't be its own lowest. Rates are Eyring's, with no tunnelling or recrossing. The continuum is that of pure water at 25 °C at every temperature, which is a rough stand-in for a hot or concentrated bath, and its own entropy is counted in the energy. Bringing molecules together costs a gas's entropy here, so a barrier from the separate reactants probably grows too fast with temperature, by roughly 15 kJ/mol in 100 K, and these rates give no reliable activation energy."}, "known_errors": "These calculations missed their check against measurements, in every method. On 31 measured rates of molecules in water, ωB97M-V's barriers are 13 kJ/mol (17%) off on average, which is over a hundredfold in rate. It orders 49 of 53 clearly different pairs of molecules' rates rightly, but its differences are about as far off as the measured ones are large. Against 19 etch rates of Si, Ge and their compounds, each taken as one site's barrier, it's 27 kJ/mol (30%) off, and orders only 16 of 21 clear pairs rightly, so it doesn't predict selectivities. Its 22 activation energies are 30 kJ/mol (51%) too low on average. No molecule tested an oxidation, fluoride's attack on Si, or any bond of Si or Ge but Si–O, and nothing tested HfO₂, ZrO₂, a low-k film or any III–V compound but AlN. For bonds of Ge, ωB97M-V rightly makes SiGe slower than Si in TMAH, but with a barrier 40 kJ/mol (46%) too high. That of Ge in H₂O₂ is 57 (83%) too high, which wrongly makes it slower than Si there, though it really etches far faster. In our oxidations by peroxides, ωB97M-V is on average 14 kJ/mol (about 12% of the barrier) above CCSD(T) at 100 highest saddles whose O–O is over 1.7 Å, by up to 49, but on average level with it at 292 shorter ones. So a barrier with a long O–O is probably too high, and its choice between two mechanisms with unlike O–O lengths is unreliable. The products' complex is the lowest oxidised form that was found, which may lie further steps beyond the last saddle. In our own tests, three new searches in place of the one, with an earlier and less thorough way of following them up, moved 102 barriers by 4 kJ/mol (6%) on average, 13 of them by over 10, and by at most 26. Converging and vibrating the structures again in a triple-zeta basis on every atom moved 21 smaller cases' barriers by 1.2 kJ/mol (1.4%) on average, and by at most 4. The forces leave out the grid's response. Adding it, on a finer grid, moved 34 structures' free energies by 0.3 kJ/mol on average (0.4% of a typical barrier), and by at most 3.", "separate_reactants": {"about": "The zero of every level is the cluster alone at 1 mol/L, and the etchant together with its waters at 1 mol/L, each in the continuum. That leaves out the coming together of NH₃ and H₂O₂ from a dilute bath, whose free energy is +3 kJ/mol by ωB97M-V at 1 mol/L, from three waters round each.", "cluster": {"centre": "Si2", "centre's_charge": 1.28, "centre's_neighbours": [{"atoms": "Si2–Ge4", "group": "GeH₃, which leaves", "length_ang": 2.392, "bond_order": 0.92, "charge": 0.14}, {"atoms": "Si2–O1", "group": "OH", "length_ang": 1.658, "bond_order": 0.75, "charge": -0.91, "hydrogen_bonds_accepted": 0, "angle_from_the_leaving_atom": 110}, {"atoms": "Si2–O3", "group": "OH", "length_ang": 1.658, "bond_order": 0.75, "charge": -0.91, "hydrogen_bonds_accepted": 0, "angle_from_the_leaving_atom": 111}, {"atoms": "Si2–H6", "group": "H", "length_ang": 1.477, "bond_order": 0.89, "charge": -0.18, "angle_from_the_leaving_atom": 115}], "highest_filled_eV": -9.667, "lowest_empty_eV": 0.887}, "etchant_with_its_waters": {"molecules": "H₂O₂ + NH₃ + 3 H₂O", "highest_filled_eV": -10.094}}, "mechanism": "oxidation in several steps", "lowest_path_found": [{"point": "the reactants' complex", "molecules": "GeSiH₅O₂⁻ + H₂O₂ + NH₄⁺ + 3 H₂O", "free_energy_at_25_C_kJ_per_mol": {"ωB97M-V": 22.4, "PBE0-D3(BJ)": 13.6, "r²SCAN-D4": 9.0, "LC-ωPBE-D3(BJ)": 21.2, "ωB97M-V in C-PCM": 24.1}, "energy_without_thermal_terms_by_ωB97M-V_kJ_per_mol": -46.6, "centre": "Si2", "centre's_charge": 1.28, "centre's_neighbours": [{"atoms": "Si2–Ge4", "group": "GeH₃, which leaves", "length_ang": 2.406, "bond_order": 0.87, "charge": 0.08}, {"atoms": "Si2–O1", "group": "OH", "length_ang": 1.665, "bond_order": 0.74, "charge": -0.94, "hydrogen_bonds_accepted": 0, "angle_from_the_leaving_atom": 109}, {"atoms": "Si2–O3", "group": "O", "length_ang": 1.608, "bond_order": 0.89, "charge": -1.03, "hydrogen_bonds_accepted": 3, "angle_from_the_leaving_atom": 109}, {"atoms": "Si2–H12", "group": "H", "length_ang": 1.492, "bond_order": 0.85, "charge": -0.22, "angle_from_the_leaving_atom": 110}]}, {"point": "saddle 1", "what": "Between the two ends of its descents, Si2–O5 forms and H17 moves from O5 to N7.", "unstable_mode_per_cm": "439i", "that_mode_mostly_changes": ["N7–H17", "O5–H17"], "free_energy_at_25_C_kJ_per_mol": {"ωB97M-V": 42.1, "PBE0-D3(BJ)": 41.7, "r²SCAN-D4": 33.4, "LC-ωPBE-D3(BJ)": 43.9, "ωB97M-V in C-PCM": 41.7}, "energy_without_thermal_terms_by_ωB97M-V_kJ_per_mol": -13.2, "centre": "Si2", "centre's_charge": 1.24, "centre's_neighbours": [{"atoms": "Si2–Ge4", "group": "GeH₃, which leaves", "length_ang": 2.395, "bond_order": 0.9, "charge": 0.15}, {"atoms": "Si2–O1", "group": "OH", "length_ang": 1.727, "bond_order": 0.62, "charge": -0.9, "hydrogen_bonds_accepted": 1, "angle_from_the_leaving_atom": 95}, {"atoms": "Si2–O3", "group": "OH", "length_ang": 1.675, "bond_order": 0.71, "charge": -0.9, "hydrogen_bonds_accepted": 1, "angle_from_the_leaving_atom": 117}, {"atoms": "Si2–O5", "group": "OH(O)", "length_ang": 2.184, "bond_order": 0.26, "charge": -0.44, "hydrogen_bonds_accepted": 0, "angle_from_the_leaving_atom": 80}, {"atoms": "Si2–H12", "group": "H", "length_ang": 1.479, "bond_order": 0.87, "charge": -0.2, "angle_from_the_leaving_atom": 124}], "other_changing_bonds": [{"atoms": "O5–H17", "length_ang": 1.156, "bond_order": 0.48}, {"atoms": "N7–H17", "length_ang": 1.359, "bond_order": 0.38}], "other_imaginary_modes_counted_as_real_per_cm": ["34i"]}, {"point": "intermediate 1", "what": "an adduct", "molecules": "GeSiH₇O₄⁻ + NH₄⁺ + 3 H₂O", "free_energy_at_25_C_kJ_per_mol": {"ωB97M-V": 27.4, "PBE0-D3(BJ)": 30.2, "r²SCAN-D4": 20.8, "LC-ωPBE-D3(BJ)": 34.5, "ωB97M-V in C-PCM": 32.7}, "energy_without_thermal_terms_by_ωB97M-V_kJ_per_mol": -48.5, "centre": "Si2", "centre's_charge": 1.28, "centre's_neighbours": [{"atoms": "Si2–Ge4", "group": "GeH₃, which leaves", "length_ang": 2.424, "bond_order": 0.83, "charge": 0.1}, {"atoms": "Si2–O1", "group": "OH", "length_ang": 1.76, "bond_order": 0.58, "charge": -0.96, "hydrogen_bonds_accepted": 0, "angle_from_the_leaving_atom": 89}, {"atoms": "Si2–O3", "group": "OH", "length_ang": 1.722, "bond_order": 0.62, "charge": -0.86, "hydrogen_bonds_accepted": 2, "angle_from_the_leaving_atom": 115}, {"atoms": "Si2–O5", "group": "O(O)", "length_ang": 1.833, "bond_order": 0.49, "charge": -0.55, "hydrogen_bonds_accepted": 1, "angle_from_the_leaving_atom": 83}, {"atoms": "Si2–H12", "group": "H", "length_ang": 1.493, "bond_order": 0.84, "charge": -0.24, "angle_from_the_leaving_atom": 131}]}, {"point": "saddle 2", "what": "Between the two ends of its descents, Ge4–O5 forms, Si2–Ge4 breaks, O5–O6 breaks, H11 moves from O1 to O10 and H26 moves from O10 to O6.", "unstable_mode_per_cm": "465i", "that_mode_mostly_changes": ["O5–O6", "Ge4–O5"], "free_energy_at_25_C_kJ_per_mol": {"ωB97M-V": 51.9, "PBE0-D3(BJ)": 42.5, "r²SCAN-D4": 9.0, "LC-ωPBE-D3(BJ)": 75.0, "ωB97M-V in C-PCM": 51.5}, "energy_without_thermal_terms_by_ωB97M-V_kJ_per_mol": -18.0, "centre": "Si2", "centre's_charge": 1.37, "centre's_neighbours": [{"atoms": "Si2–Ge4", "group": "GeH₃, which leaves", "length_ang": 2.516, "bond_order": 0.65, "charge": 0.1}, {"atoms": "Si2–O1", "group": "OH", "length_ang": 1.683, "bond_order": 0.69, "charge": -0.9, "hydrogen_bonds_accepted": 1, "angle_from_the_leaving_atom": 118}, {"atoms": "Si2–O3", "group": "OH", "length_ang": 1.692, "bond_order": 0.68, "charge": -0.92, "hydrogen_bonds_accepted": 0, "angle_from_the_leaving_atom": 129}, {"atoms": "Si2–O5", "group": "O(O)", "length_ang": 1.751, "bond_order": 0.55, "charge": -0.57, "hydrogen_bonds_accepted": 1, "angle_from_the_leaving_atom": 73}, {"atoms": "Si2–H12", "group": "H", "length_ang": 1.518, "bond_order": 0.76, "charge": -0.27, "angle_from_the_leaving_atom": 86}], "other_changing_bonds": [{"atoms": "Ge4–O5", "length_ang": 2.618, "bond_order": 0.16}, {"atoms": "O5–O6", "length_ang": 1.638, "bond_order": 0.8}]}, {"point": "the products' complex", "molecules": "GeSiH₅O₃⁻ + NH₄⁺ + 4 H₂O", "free_energy_at_25_C_kJ_per_mol": {"ωB97M-V": -444.9, "PBE0-D3(BJ)": -431.6, "r²SCAN-D4": -445.8, "LC-ωPBE-D3(BJ)": -439.4, "ωB97M-V in C-PCM": -437.3}, "energy_without_thermal_terms_by_ωB97M-V_kJ_per_mol": -518.1, "centre": "Si2", "centre's_charge": 1.61, "centre's_neighbours": [{"atoms": "Si2–Ge4", "group": "GeH₃(O), which leaves", "length_ang": 3.184, "bond_order": 0, "charge": 0.82}, {"atoms": "Si2–O1", "group": "O", "length_ang": 1.598, "bond_order": 0.94, "charge": -1.09, "hydrogen_bonds_accepted": 2}, {"atoms": "Si2–O3", "group": "OH", "length_ang": 1.655, "bond_order": 0.74, "charge": -0.95, "hydrogen_bonds_accepted": 0}, {"atoms": "Si2–O5", "group": "O(Ge)", "length_ang": 1.667, "bond_order": 0.68, "charge": -0.98, "hydrogen_bonds_accepted": 1}, {"atoms": "Si2–H12", "group": "H", "length_ang": 1.486, "bond_order": 0.82, "charge": -0.24}]}], "barrier": {"at_25_C_kJ_per_mol": {"ωB97M-V": 51.9, "PBE0-D3(BJ)": 42.5, "r²SCAN-D4": 33.4, "LC-ωPBE-D3(BJ)": 75.0, "ωB97M-V in C-PCM": 51.5}, "range_over_the_methods_kJ_per_mol": 41.6, "that_range_as_percent_of_ωB97M-V's_barrier": 80, "by_ωB97M-V_it_runs": "from the separate reactants to saddle 2", "its_parts_by_ωB97M-V_kJ_per_mol": {"energy_in_a_vacuum": -4.2, "the_continuum": -13.8, "zero_point_energy": 11.2, "thermal_enthalpy": -2.8, "minus_T_times_entropy": 61.5}, "the_same_rise_by_the_structures'_B3LYP-D4_kJ_per_mol": 42.9}, "rates": [{"celsius": 25, "barrier_by_ωB97M-V_kJ_per_mol": 51.9, "log10_of_the_rate_per_second_with_1_mol_per_L_of_etchant_with_its_parts_together": {"ωB97M-V": 3.7, "PBE0-D3(BJ)": 5.4, "r²SCAN-D4": 6.9, "LC-ωPBE-D3(BJ)": -0.3, "ωB97M-V in C-PCM": 3.8}}, {"celsius": 80, "barrier_by_ωB97M-V_kJ_per_mol": 63.2, "log10_of_the_rate_per_second_with_1_mol_per_L_of_etchant_with_its_parts_together": {"ωB97M-V": 3.5, "PBE0-D3(BJ)": 4.9, "r²SCAN-D4": 6.3, "LC-ωPBE-D3(BJ)": 0.1, "ωB97M-V in C-PCM": 3.6}}], "other_minima": [{"point": "intermediate 2", "what": "an intermediate with the bond broken and a new group on the centre", "molecules": "SiH₄O₄ + GeH₃⁻ + NH₄⁺ + 3 H₂O", "free_energy_at_25_C_kJ_per_mol": {"ωB97M-V": 18.3, "PBE0-D3(BJ)": 24.5, "r²SCAN-D4": 13.1, "LC-ωPBE-D3(BJ)": 41.5, "ωB97M-V in C-PCM": 15.9}, "energy_without_thermal_terms_by_ωB97M-V_kJ_per_mol": -36.9, "centre": "Si2", "centre's_charge": 1.68, "centre's_neighbours": [{"atoms": "Si2–Ge4", "group": "GeH₃, which leaves", "length_ang": 4.257, "bond_order": 0, "charge": -0.37}, {"atoms": "Si2–O1", "group": "OH", "length_ang": 1.621, "bond_order": 0.8, "charge": -0.92, "hydrogen_bonds_accepted": 1, "angle_from_the_leaving_atom": 42}, {"atoms": "Si2–O3", "group": "OH", "length_ang": 1.647, "bond_order": 0.73, "charge": -0.89, "hydrogen_bonds_accepted": 1, "angle_from_the_leaving_atom": 89}, {"atoms": "Si2–O6", "group": "O(O)", "length_ang": 1.685, "bond_order": 0.65, "charge": -0.55, "hydrogen_bonds_accepted": 1, "angle_from_the_leaving_atom": 143}, {"atoms": "Si2–H12", "group": "H", "length_ang": 1.47, "bond_order": 0.85, "charge": -0.2, "angle_from_the_leaving_atom": 91}], "imaginary_modes_counted_as_real_per_cm": ["67i"]}], "ways_into_side_wells": [{"from": "intermediate 1", "to": "intermediate 2", "point": "saddle 3", "what": "Between the two ends of its descents, Si2–Ge4 breaks.", "unstable_mode_per_cm": "95i", "that_mode_mostly_changes": ["Si2–Ge4"], "free_energy_at_25_C_kJ_per_mol": {"ωB97M-V": 37.3, "PBE0-D3(BJ)": 44.1, "r²SCAN-D4": 36.6, "LC-ωPBE-D3(BJ)": 58.9, "ωB97M-V in C-PCM": 35.6}, "energy_without_thermal_terms_by_ωB97M-V_kJ_per_mol": -28.3, "centre": "Si2", "centre's_charge": 1.56, "centre's_neighbours": [{"atoms": "Si2–Ge4", "group": "GeH₃, which leaves", "length_ang": 3.102, "bond_order": 0.3, "charge": -0.32}, {"atoms": "Si2–O1", "group": "OH", "length_ang": 1.659, "bond_order": 0.72, "charge": -0.89, "hydrogen_bonds_accepted": 1, "angle_from_the_leaving_atom": 84}, {"atoms": "Si2–O3", "group": "OH", "length_ang": 1.663, "bond_order": 0.71, "charge": -0.87, "hydrogen_bonds_accepted": 1, "angle_from_the_leaving_atom": 84}, {"atoms": "Si2–O6", "group": "O(O)", "length_ang": 1.721, "bond_order": 0.58, "charge": -0.55, "hydrogen_bonds_accepted": 1, "angle_from_the_leaving_atom": 176}, {"atoms": "Si2–H12", "group": "H", "length_ang": 1.466, "bond_order": 0.84, "charge": -0.2, "angle_from_the_leaving_atom": 79}]}], "net_reaction": {"about": "That bond's reaction with the neutral reagent, between separate molecules in the continuum with no explicit water, each at 1 mol/L but for water, which is pure. The path's own products may differ from these, as by taking up water. Against eight measured equilibria, ωB97M-V's net reactions are 28 kJ/mol (109%) too favourable for the four in which HF replaces a borate's OH, and 6 (47%) off on average for the rest.", "smiles": "OO + O[SiH](O)[GeH3] >> O + O[SiH](O)[O][GeH3]", "free_energy_at_25_C_kJ_per_mol": {"ωB97M-V": -474.8, "PBE0-D3(BJ)": -453.6, "r²SCAN-D4": -466.1, "LC-ωPBE-D3(BJ)": -467.4, "CCSD(T)": -481.9, "ωB97M-V in C-PCM": -472.3}, "energy_without_thermal_terms_by_ωB97M-V_kJ_per_mol": -488.8}, "other_saddles_or_held_points": {"about": "These are the structures' own B3LYP-D4 energies, with no thermal terms, above the reactants' complex. None is on the paths above.", "list": [{"between": ["an intermediate with the bond broken and a new group on the centre", "an adduct"], "is_a_saddle": true, "energy_kJ_per_mol": 42.8, "changing_bonds_ang": ["Si–Ge 2.94"]}, {"between": ["the products' complex", "an intermediate with the bond broken and a new group on the centre"], "is_a_saddle": true, "energy_kJ_per_mol": 46.4, "changing_bonds_ang": ["Ge–O 2.77", "O–O 1.62"]}, {"between": ["the reactants' complex", "an adduct"], "is_a_saddle": true, "energy_kJ_per_mol": 63.1, "changing_bonds_ang": ["Si–O 2.29", "O–H 1.07", "O–H 1.43"]}]}, "starts_in_the_search": 8500, "series": ["Si–GeH₃, with H or OH on the centre, in which what changes is the number of OH groups on the centre", "SiH(OH)₂–GeH₃ with each etchant"], "structures_ang": {"the separate cluster": ["O -0.442 -1.701 1.087", "Si 0.398 -0.875 -0.080", "O 1.960 -0.558 0.377", "Ge -0.744 1.148 -0.652", "H -0.823 -1.207 1.831", "H 0.532 -1.844 -1.187", "H 2.138 0.203 0.952", "H -0.826 2.081 0.575", "H -0.011 1.902 -1.780", "H -2.182 0.850 -1.123"], "the reactants' complex": ["O -2.493 -1.423 -1.002", "Si -1.236 -1.735 0.045", "O 0.073 -0.850 -0.253", "Ge -1.981 -1.290 2.289", "O 2.299 2.128 -0.805", "O 3.176 1.332 -1.629", "N 1.377 0.659 1.521", "O -2.862 1.296 -1.285", "O -0.107 1.323 -1.710", "O 2.537 -1.215 -1.083", "H -2.733 -0.468 -1.095", "H -1.005 -3.198 -0.126", "H 1.897 1.287 0.879", "H -0.868 -1.527 3.342", "H -3.189 -2.151 2.735", "H -2.417 0.188 2.458", "H 1.399 1.956 -1.205", "H 2.966 0.388 -1.362", "H 0.776 1.213 2.138", "H 0.791 0.008 0.902", "H 2.035 0.118 2.090", "H -3.070 1.734 -0.445", "H -1.903 1.469 -1.434", "H -0.050 0.451 -1.202", "H -0.021 1.082 -2.646", "H 3.029 -1.601 -0.343", "H 1.582 -1.174 -0.774"], "saddle 1": ["O 1.925 1.139 1.161", "Si 0.534 1.121 0.138", "O 0.666 -0.379 -0.595", "Ge -1.041 1.302 1.933", "O -1.320 1.327 -0.998", "O -1.215 1.716 -2.387", "N -2.808 -0.699 -1.083", "O 2.309 -0.884 2.936", "O -0.022 -0.596 -3.179", "O 2.122 -2.336 0.612", "H 2.777 1.267 0.713", "H 0.887 2.245 -0.756", "H 1.259 -1.051 -0.168", "H -0.445 0.785 3.265", "H -2.347 0.513 1.691", "H -1.452 2.774 2.173", "H -2.015 0.403 -1.021", "H -0.772 0.930 -2.808", "H -3.748 -0.525 -0.717", "H -2.908 -1.041 -2.042", "H -2.399 -1.456 -0.530", "H 2.150 -0.081 2.377", "H 1.521 -0.955 3.497", "H 0.760 -0.494 -3.741", "H 0.325 -0.641 -2.251", "H 3.021 -2.450 0.268", "H 2.238 -1.933 1.508"], "intermediate 1": ["O 2.576 1.444 1.976", "Si 1.238 1.467 0.833", "O 1.841 0.189 -0.151", "Ge -0.234 0.777 2.631", "O -0.322 1.524 -0.128", "O -0.205 2.091 -1.472", "N -2.441 -0.120 -0.614", "O 0.615 -2.264 0.388", "O 0.759 -0.190 -2.644", "O -0.989 -2.233 -1.792", "H 3.317 2.011 1.715", "H 1.576 2.829 0.320", "H 2.763 -0.032 0.056", "H 0.452 -0.276 3.544", "H -1.599 0.154 2.242", "H -0.583 1.959 3.575", "H -1.632 0.508 -0.348", "H 0.061 1.301 -2.012", "H -2.947 -0.406 0.230", "H -3.083 0.379 -1.237", "H -2.063 -0.963 -1.100", "H 1.044 -1.390 0.232", "H 0.118 -2.152 1.214", "H 0.127 -0.929 -2.517", "H 1.279 -0.177 -1.807", "H -0.430 -2.401 -0.989", "H -1.239 -3.100 -2.144"], "saddle 2": ["O -0.951 -0.538 1.166", "Si -0.074 0.828 1.612", "O 0.483 0.753 3.208", "Ge 0.463 2.506 -0.184", "O 1.510 0.414 0.990", "O 2.265 -0.835 1.734", "N -0.790 0.022 -2.788", "O 1.508 -0.889 -1.478", "O -2.779 -0.182 -0.818", "O 0.711 -2.703 0.580", "H -0.439 -1.338 0.905", "H -1.291 1.690 1.896", "H -0.187 0.954 3.878", "H -0.857 2.693 -0.991", "H 0.695 3.868 0.533", "H 1.587 2.390 -1.246", "H 1.556 -0.332 -0.665", "H 2.048 -0.595 2.655", "H -0.979 -0.524 -3.635", "H -0.677 1.008 -3.045", "H 0.091 -0.324 -2.327", "H 1.269 -1.762 -1.115", "H -1.590 -0.073 -2.114", "H -3.350 -0.964 -0.864", "H -2.175 -0.344 -0.049", "H 1.374 -2.187 1.107", "H 0.578 -3.537 1.055"], "the products' complex": ["O -1.444 -0.970 0.227", "Si -1.504 -0.384 -1.259", "O -1.154 -1.505 -2.425", "Ge -0.597 2.668 -1.251", "O -0.417 0.866 -1.444", "O 0.827 -3.306 -1.774", "N -1.039 0.733 2.219", "O 2.018 0.104 -0.274", "O 1.562 1.826 1.798", "O 0.798 -2.213 0.721", "H -0.111 -1.775 0.606", "H -2.840 0.146 -1.634", "H -0.437 -2.160 -2.234", "H 0.842 3.195 -1.247", "H -1.410 3.171 -2.454", "H -1.323 2.927 0.079", "H -1.112 0.245 3.116", "H 1.669 -3.080 -2.199", "H -0.086 1.150 2.127", "H 0.795 -2.654 1.583", "H -1.736 1.484 2.198", "H -1.223 0.043 1.403", "H 1.211 0.375 -0.769", "H 1.832 1.214 1.065", "H 2.197 1.664 2.511", "H 0.930 -3.022 -0.832", "H 1.754 -0.745 0.145"], "intermediate 2": ["O -1.632 -0.278 -0.013", "Si -0.708 -1.110 -1.052", "O 0.208 -0.057 -1.926", "Ge -3.935 1.659 -1.243", "O 1.281 -2.680 -0.743", "O 0.250 -1.990 0.018", "N 0.197 1.134 1.801", "O 3.312 -1.147 -0.018", "O 1.074 -1.428 2.640", "O 2.072 1.295 -0.354", "H -2.371 0.334 -0.383", "H -1.412 -2.029 -1.958", "H 0.594 -0.346 -2.768", "H -3.539 2.978 -2.049", "H -4.929 1.098 -2.359", "H -5.072 2.356 -0.366", "H 2.092 -2.135 -0.491", "H 0.533 0.290 2.316", "H 0.926 1.408 1.111", "H -0.652 0.861 1.278", "H -0.004 1.904 2.445", "H 3.476 -1.281 0.929", "H 2.959 -0.227 -0.089", "H 0.520 -1.893 3.286", "H 0.779 -1.759 1.765", "H 1.448 0.981 -1.046", "H 2.532 2.060 -0.732"], "saddle 3": ["O -1.742 -0.035 0.644", "Si -1.126 -0.635 -0.775", "O -0.104 0.354 -1.636", "Ge -3.371 1.066 -2.075", "O 0.808 -2.367 -0.896", "O 0.043 -1.586 0.055", "N 0.514 1.031 2.179", "O 3.172 -1.183 -0.479", "O 1.212 -1.698 2.542", "O 2.048 1.314 -0.212", "H -2.489 0.571 0.509", "H -1.855 -1.651 -1.539", "H -0.558 1.000 -2.200", "H -3.067 2.069 -3.276", "H -4.437 0.175 -2.852", "H -4.428 2.004 -1.337", "H 1.717 -1.961 -0.784", "H 0.846 0.116 2.552", "H 1.145 1.320 1.402", "H -0.431 0.876 1.787", "H 0.489 1.744 2.914", "H 3.518 -1.475 0.379", "H 2.890 -0.247 -0.338", "H 0.674 -2.211 3.163", "H 0.761 -1.789 1.671", "H 1.301 1.094 -0.818", "H 2.470 2.105 -0.579"]}, "run_times": ["search by a learned potential (OrbMol-v2) plus a model of solvation (27 atoms): 916 s on 32 vCPUs (AMD EPYC).", "convergence of saddles, with the descents to their ends, by B3LYP-D4 in C-PCM water, in PySCF, 8 runs (27 atoms): 467 to 1,138 s each on 8 vCPUs (AMD EPYC).", "relaxation of the lowest candidates by B3LYP-D4 in C-PCM water, in PySCF, 5 runs (27 atoms): 78 to 715 s each on 8 vCPUs (AMD EPYC).", "vibrations by B3LYP-D4 in C-PCM water, in PySCF, 9 runs (17 to 27 atoms): 131 to 1,209 s each on 16 vCPUs (AMD EPYC, Intel Xeon).", "def2-TZVPD single points in PySCF, in four functionals in SMD water, and in ωB97M-V also in C-PCM and a vacuum, 17 runs (3 to 27 atoms): 18 to 1,702 s each on 4 vCPUs (AMD EPYC).", "search by a learned potential (OrbMol-v2) plus a model of solvation, 4 runs (11 to 27 atoms): 77 to 946 s each on 16 vCPUs (AMD EPYC, Intel Xeon).", "search by a learned potential (OrbMol-v2) plus a model of solvation, 3 runs (3 to 10 atoms): 10 to 215 s each on 4 vCPUs (AMD EPYC).", "relaxation of the lowest candidates by B3LYP-D4 in C-PCM water, in PySCF, 9 runs (3 to 17 atoms): 17 to 210 s each on 4 vCPUs (AMD EPYC).", "vibrations by B3LYP-D4 in C-PCM water, in PySCF, 4 runs (3 to 11 atoms): 7 to 218 s each on 4 vCPUs (AMD EPYC)."]}